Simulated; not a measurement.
{"formula": "C18H22N4O6", "space_group": "P-1", "property": "electric field gradients and quadrupole couplings", "method": {"name": "r²SCAN+rVV10", "program": "dft", "known_error": "In our tests on 74 crystals, 83 quadrupole couplings of various elements lay typically 10% from the measured ones, and within 25% four times in five, though small ones can be far off."}, "notes": ["The gradients are for atoms at rest. Vzz is the tensor's principal value of largest size. A coupling is the size of eQVzz/h, for the isotope's tabulated quadrupole moment Q (Stone, IAEA, INDC(NDS)-0833, 2021). A site's number counts its element's sites in the structure's order.", "Our tests had no ²H, and no ¹⁴N in a molecule. Where water or a CH₃, NH₃ or NH₄ group turns, a measured coupling is an average, and can be far smaller.", "The remaining notes are on the crystal's structure and ground state.", "In a crystal of molecules, the gap in r²SCAN+rVV10 was typically 35 to 45% narrower than by G₀W₀ in our tests."], "caution": "Some of these results are doubtful; see the notes after them.", "structure": {"cell": {"a": 4.988, "b": 5.277, "c": 16.575, "alpha": 100.09, "beta": 92.16, "gamma": 92.05}, "sites": [["C", "2i", 0.0336, 0.2426, 0.0797], ["C", "2i", 0.0769, 0.0766, 0.1423], ["C", "2i", 0.0791, 0.4853, 0.4611], ["C", "2i", 0.0949, 0.905, 0.7929], ["C", "2i", 0.117, 0.7773, 0.2606], ["C", "2i", 0.2446, 0.2476, 0.4523], ["C", "2i", 0.2804, 0.9009, 0.1391], ["C", "2i", 0.3002, 0.7489, 0.1991], ["C", "2i", 0.4343, 0.2166, 0.3833], ["H", "2i", 0.06, 0.5259, 0.5924], ["H", "2i", 0.1125, 0.0732, 0.4426], ["H", "2i", 0.1288, 0.6606, 0.3082], ["H", "2i", 0.2104, 0.6569, 0.4624], ["H", "2i", 0.2178, 0.4145, -0.0047], ["H", "2i", 0.2525, 0.7673, 0.7861], ["H", "2i", 0.2835, 0.0024, 0.6624], ["H", "2i", 0.3604, 0.2395, 0.5091], ["H", "2i", 0.432, 0.2545, 0.0532], ["H", "2i", 0.4189, 0.8801, 0.0897], ["H", "2i", 0.4545, 0.6098, 0.1991], ["O", "2i", 0.1904, 0.6667, 0.9302], ["O", "2i", 0.4073, 0.9782, 0.6139], ["O", "2i", 0.4426, 0.3508, 0.3303], ["N", "2i", 0.0752, 0.051, 0.7353], ["N", "2i", 0.2414, 0.2873, 0.0349]], "relaxed_in": "r²SCAN+rVV10", "starting_structure": "a measured one from the Crystallography Open Database"}, "values": {"sites": {"C1": {"Vzz_1e21_V_per_m2": 3.72, "asymmetry": 0.33}, "C2": {"Vzz_1e21_V_per_m2": 2.17, "asymmetry": 0.55}, "C3": {"Vzz_1e21_V_per_m2": -0.57, "asymmetry": 0.62}, "C4": {"Vzz_1e21_V_per_m2": 3.46, "asymmetry": 0.6}, "C5": {"Vzz_1e21_V_per_m2": 3.65, "asymmetry": 0.7}, "C6": {"Vzz_1e21_V_per_m2": 0.69, "asymmetry": 0.74}, "C7": {"Vzz_1e21_V_per_m2": 3.74, "asymmetry": 0.14}, "C8": {"Vzz_1e21_V_per_m2": 3.08, "asymmetry": 0.06}, "C9": {"Vzz_1e21_V_per_m2": 3.97, "asymmetry": 0.83}, "H1": {"Vzz_1e21_V_per_m2": 2.7, "asymmetry": 0.01, "isotope": "2H", "quadrupole_coupling_size_MHz": 0.186, "highest_NQR_line_MHz": 0.14}, "H2": {"Vzz_1e21_V_per_m2": 2.71, "asymmetry": 0.04, "isotope": "2H", "quadrupole_coupling_size_MHz": 0.187, "highest_NQR_line_MHz": 0.142}, "H3": {"Vzz_1e21_V_per_m2": 2.72, "asymmetry": 0.05, "isotope": "2H", "quadrupole_coupling_size_MHz": 0.188, "highest_NQR_line_MHz": 0.143}, "H4": {"Vzz_1e21_V_per_m2": 2.72, "asymmetry": 0.02, "isotope": "2H", "quadrupole_coupling_size_MHz": 0.188, "highest_NQR_line_MHz": 0.142}, "H5": {"Vzz_1e21_V_per_m2": 2.91, "asymmetry": 0.19, "isotope": "2H", "quadrupole_coupling_size_MHz": 0.201, "highest_NQR_line_MHz": 0.16}, "H6": {"Vzz_1e21_V_per_m2": 2.74, "asymmetry": 0.04, "isotope": "2H", "quadrupole_coupling_size_MHz": 0.19, "highest_NQR_line_MHz": 0.144}, "H7": {"Vzz_1e21_V_per_m2": 1.94, "asymmetry": 0.17, "isotope": "2H", "quadrupole_coupling_size_MHz": 0.134, "highest_NQR_line_MHz": 0.106}, "H8": {"Vzz_1e21_V_per_m2": 2.66, "asymmetry": 0.05, "isotope": "2H", "quadrupole_coupling_size_MHz": 0.184, "highest_NQR_line_MHz": 0.14}, "H9": {"Vzz_1e21_V_per_m2": 3.24, "asymmetry": 0.17, "isotope": "2H", "quadrupole_coupling_size_MHz": 0.224, "highest_NQR_line_MHz": 0.178}, "H10": {"Vzz_1e21_V_per_m2": 2.84, "asymmetry": 0.06, "isotope": "2H", "quadrupole_coupling_size_MHz": 0.196, "highest_NQR_line_MHz": 0.15}, "H11": {"Vzz_1e21_V_per_m2": 2.88, "asymmetry": 0.04, "isotope": "2H", "quadrupole_coupling_size_MHz": 0.199, "highest_NQR_line_MHz": 0.151}, "O1": {"Vzz_1e21_V_per_m2": -13.6, "asymmetry": 0.54, "isotope": "17O", "quadrupole_coupling_size_MHz": 8.39, "highest_NQR_line_MHz": 2.39}, "O2": {"Vzz_1e21_V_per_m2": 12.2, "asymmetry": 0.15, "isotope": "17O", "quadrupole_coupling_size_MHz": 7.58, "highest_NQR_line_MHz": 2.26}, "O3": {"Vzz_1e21_V_per_m2": -14.7, "asymmetry": 0.08, "isotope": "17O", "quadrupole_coupling_size_MHz": 9.11, "highest_NQR_line_MHz": 2.73}, "N1": {"Vzz_1e21_V_per_m2": -8.47, "asymmetry": 0.26, "Vzz_axis": "at 60° to its shortest bond (to C)", "isotope": "14N", "quadrupole_coupling_size_MHz": 4.18, "highest_NQR_line_MHz": 3.41}, "N2": {"Vzz_1e21_V_per_m2": -5.94, "asymmetry": 0.34, "Vzz_axis": "at 85° to the line to its nearest atom, an H", "isotope": "14N", "quadrupole_coupling_size_MHz": 2.93, "highest_NQR_line_MHz": 2.45}}}, "ground_state": {"method": "r²SCAN+rVV10", "program": "dft", "energy_above_hull_meV_per_atom": 150, "magnetic_order": "none"}, "notes_on_the_results": {"notes": ["By Löwdin's projections, N1's p orbital along the axis of Vzz holds 1.55 electrons, and the two across it 1.17 each on average; N2's p orbital along the axis of Vzz holds 1.62 electrons, and the two across it 1.30 each on average. These counts move charge from anions to cations, so they compare only between sites with like neighbours, and to about 0.03 electron. In our tests such counts followed large changes of a gradient, but not always those of about 10%.", "Where the asymmetry is near 1, Vzz's sign and axis say little.", "The remaining notes are on the crystal's structure and ground state.", "Its volume ends 7% smaller than in the measured structure from which it began. The calculation leaves out thermal and zero-point expansion."]}, "run_times": {"this_property": ["r²SCAN+rVV10 single point with electric field gradients (50 atoms, 98 k-points): 39 s on 16 vCPUs (Intel Xeon).", "r²SCAN+rVV10 single point (50 atoms, 98 k-points): 36 s on 16 vCPUs (Intel Xeon).", "Together these used 20 vCPU-minutes."]}}